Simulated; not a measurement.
{"formula": "Na4TlCl5", "space_group": "Immm", "property": "effective masses", "method": {"name": "r²SCAN+rVV10 without spin–orbit coupling or phonons, as the bare bands' conductivity masses, averaged over each edge's carriers at 300 K", "program": "The DFT code and BoltzTraP2 26.3.1", "known_error": "Without spin–orbit coupling, masses in compounds of Tl, Pb, Bi, Po or At can be far off, and in our tests on two lead chalcogenides were about four times the measured ones or more."}, "notes": ["A carrier's mass is the harmonic mean over directions.", "The distance to the next band is the least at one k-point, among the states within 0.1 eV of the edge.", "Spin–orbit coupling on its heavy atoms can change the masses markedly.", "Values are capped at 50 mₑ. A heavier mass is only rough, and the interpolation's noise can make it far too light.", "Coordinates of k are in the reciprocal axes of the conventional cell.", "The remaining notes are on the crystal's structure and ground state.", "Without spin–orbit coupling, the gap in r²SCAN+rVV10 of a halide of Tl or Pb is typically about 10% too narrow.", "With spin–orbit coupling a gap in r²SCAN+rVV10 is usually too narrow, so it needn't be nearer the real one than the gap without."], "values": {"electron_mass_mₑ": 0.98, "electron_masses_by_direction_mₑ": {"along a": 0.5, "along b": 0.97, "along c": "over 50"}, "electron_density_of_states_mass_mₑ": 2.0, "effective_density_of_conduction_states_at_300_K_per_cm3": 6.9e+19, "conduction_bottom_at": "zone-boundary point k = (0.5, 0.5, 0)", "distance_to_the_next_conduction_band_eV": 1.37, "hole_mass_mₑ": 0.7, "hole_masses_by_direction_mₑ": {"along b": 0.24, "along a": 16, "along c": "over 50"}, "hole_density_of_states_mass_mₑ": 5.2, "effective_density_of_valence_states_at_300_K_per_cm3": 2.9e+20, "valence_top_at": "near k = (0.3, 0.5, 0.5)", "distance_to_the_next_valence_band_eV": 1.76}, "structure": {"cell": {"a": 3.986, "b": 5.883, "c": 20.561}, "sites": [["Na", "4i", 0, 0, 0.2075], ["Na", "4i", 0, 0, 0.3962], ["Tl", "2a", 0, 0, 0], ["Cl", "2d", 0.5, 0, 0.5], ["Cl", "4j", 0.5, 0, 0.1168], ["Cl", "4j", 0.5, 0, 0.3022]], "relaxed_in": "r²SCAN+rVV10", "starting_structure": "a calculated one from the Alexandria database"}, "ground_state": {"method": "r²SCAN+rVV10", "program": "dft", "energy_above_hull_meV_per_atom": 43, "magnetic_order": "none"}, "notes_on_the_results": {"notes": ["Electrons, whose edge lies at the zone-boundary point k = (0.5, 0.5, 0): 0.50 mₑ along a, 0.97 along b and 760 along c, with a harmonic mean of 0.98. Their density-of-states mass, with all bands and valleys, is 1.96 mₑ. At the edge's own wavevector, the next band lies 1.40 eV higher. Among the states within 0.1 eV of the edge, that vertical distance falls to about 1.37 eV.", "Holes, whose edge lies at a point near k = (0.3, 0.5, 0.5): 0.24 mₑ along b, 15.8 along a and 13000 along c, with a harmonic mean of 0.70. Their density-of-states mass, with all bands and valleys, is 5.17 mₑ. At the edge's own wavevector, the next band lies 1.94 eV lower. Among the states within 0.1 eV of the edge, that vertical distance falls to about 1.76 eV."]}, "run_times": {"this_property": ["r²SCAN+rVV10 single point with band energies, 6 runs (10 atoms, 40 k-points): from 3 s (bands at 59 k-points) to 30 s (bands at 320 k-points) on 16 vCPUs, summing to 60 s.", "r²SCAN+rVV10 single point with band energies (10 atoms, 40 k-points, bands at 1 k-point): 7 s on 4 vCPUs (Intel Xeon).", "BoltzTraP2, band interpolation and Boltzmann transport (10 atoms, 2 bands, 708 irreducible k-points): 26 s on 4 vCPUs (Intel Xeon).", "Together these used 18 vCPU-minutes."]}}